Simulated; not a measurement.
{"formula": "Cs4MnF6", "space_group": "R-3c", "property": "magnetic ground state among collinear orders", "method": {"name": "r²SCAN+U (U = 1.7 eV on Mn)", "program": "dft", "known_error": "On oxides and halides with a U in our tests, it told rightly whether a magnet has a net moment or is an antiferromagnet in 158 of 184, missed measured ordered moments by 0.3 μB on average, and gave an order to 10 of 11 that really have none. Its competing phases and elements may have used any of our builds. Put on one zero, their energies agreed within 0.13 meV per atom in nine of ten, but about one magnetic run in fifty ended in another state."}, "notes": ["The moments are spins alone, and a site's is that within a sphere whose radius is about 0.4 of its atom's shortest bond.", "In our tests on five chlorides and bromides, the gap in r²SCAN with a U was up to 1.5 eV too narrow. We have tested no fluoride, whose gap may be several eV too narrow."], "caution": "Some of these results are doubtful; see the notes after them.", "structure": {"cell": {"a": 11.081, "c": 14.167}, "sites": [["Cs", "6a", 0, 0, 0.25], ["Cs", "18e", 0.3639, 0, 0.25], ["Mn", "6b", 0, 0, 0], ["F", "36f", 0.0171, 0.1665, 0.4121]], "relaxed_in": "r²SCAN+U (U = 1.7 eV on Mn)", "starting_structure": "a calculated one from the Alexandria database"}, "values": {"magnetic_order": "ferromagnetic", "kind_of_order_is_decided_in_this_method": false, "net_moment_μB_per_formula_unit": 5.0, "magnetisation_T": 0.23, "site_moments_μB": {"Mn": 4.29}}, "ground_state": {"method": "r²SCAN+U", "program": "dft", "energy_above_hull_meV_per_atom": 18}, "notes_on_the_results": {"notes": ["The lowest orders that were compared lie within 1 meV per magnetic atom of each other, so in this method the crystal would order only below about 10 K, if at all, unless other pairs of spins couple more strongly.", "The magnetic order is undecided, since the lowest states are too close to rank with confidence. One of them has opposed spins and no net moment, and the values are for another.", "This is the lowest state found from five collinear starts. With the full k-points, and relaxed only where that promised a gain, the best other state, in which the share of Mn–Mn pairs that are opposed is all at 6.82 Å, lies within 0.1 meV per Mn of it. The gap depends on the order: in r²SCAN+U and on the same k-points, another state, with opposed spins and no net moment, has a gap that is 0.06 eV wider."]}}